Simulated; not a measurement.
{"formula": "La2PtZn7", "space_group": "P-4m2", "property": "Bader charges", "method": {"name": "r²SCAN, with Bader's analysis of the density", "program": "our DFT code", "known_error": "In our tests on over 100 crystals, our DFT code's and VASP's mean charges of an element differed by 0.01 e in the median, and by about 0.3 e at most, in perchlorates, where our DFT code's match a calculation with all the electrons."}, "notes": ["Sites are numbered by element in the order of the structure's list, and are given only where an element's atoms differ by 0.05 e or more.", "A Bader charge is not an oxidation state: in a salt it's usually smaller, and in an alloy it also counts how the atoms share the space.", "Our own script averages the atoms' charges, and gives any maximum of the density on a bond between two like atoms of a non-metal or metalloid to those atoms.", "Electrons between the atoms, as in an electride, count as an atom's unless the density has a maximum there.", "The values leave out spin–orbit coupling."], "values": {"mean_charges_e": {"La": 1.54, "Pt": -1.23, "Zn": -0.26}, "charges_of_unlike_sites_e": {"Zn1": -0.14, "Zn2": -0.28, "Zn3": -0.31, "Zn4": -0.44, "Zn5": -0.11}, "mean_basin_volumes_Å3": {"La": 22.8, "Pt": 24.4, "Zn": 17.6}}, "structure": {"cell": {"a": 4.378, "c": 10.083}, "sites": [["La", "2g", 0, 0.5, 0.2425], ["Pt", "1a", 0, 0, 0], ["Zn", "1b", 0.5, 0.5, 0], ["Zn", "1c", 0.5, 0.5, 0.5], ["Zn", "1d", 0, 0, 0.5], ["Zn", "2g", 0, 0.5, 0.6272], ["Zn", "2g", 0, 0.5, 0.8723]], "relaxed_in": "r²SCAN", "starting_structure": "a calculated one from the Alexandria database"}, "ground_state": {"method": "r²SCAN", "program": "our DFT code", "energy_above_hull_meV_per_atom": 50, "magnetic_order": "none"}, "run_times": {"this_property": ["Our DFT code, r²SCAN single point with Bader charges (10 atoms, 486 k-points): 45 s on 4 vCPUs (AMD EPYC)."]}}